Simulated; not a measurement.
{"formula": "BaV3O8", "space_group": "P2_1/m", "property": "effective masses", "method": {"name": "r²SCAN+U without spin–orbit coupling or phonons, as the bare bands' conductivity masses, averaged over each edge's carriers at 300 K", "program": "The DFT code and BoltzTraP2 26.3.1"}, "notes": ["A carrier's mass is the harmonic mean over directions.", "The distance to the next band is the least at one k-point, among the states within 0.1 eV of the edge.", "The moments are held in their order, which a real crystal may have lost at 300 K. Another order, even of nearly the same energy, can halve or double a heavy mass.", "Values are capped at 50 mₑ. A heavier mass is only rough, and the interpolation's noise can make it far too light.", "These masses can depend strongly on the U, and with the same U two codes differed by a quarter in one of our tests. Real carriers in such a crystal may hop as small polarons, which are left out.", "The remaining notes are on the crystal's structure and ground state.", "r²SCAN+U can choose the wrong magnetic order, or give one to a crystal that really has none.", "A U can give moments to a compound with one d electron that really has none, as it does the metal SrVO₃, and VO₂, whose ions really pair."], "caution": "Some of these results are doubtful; see the notes after them.", "values": {"electron_mass_mₑ": 10, "electron_masses_by_direction_mₑ": {"at 6° from a": 5.9, "along b": 10, "at 6° from the normal to the ab plane": 38}, "electron_density_of_states_mass_mₑ": 14, "effective_density_of_conduction_states_at_300_K_per_cm3": 1.3e+21, "distance_to_the_next_conduction_band_of_its_spin_eV": 0.0, "hole_mass_mₑ": 9.6, "hole_masses_by_direction_mₑ": {"along b": 3.4, "along a": "over 50", "normal to the ab plane": "over 50"}, "hole_density_of_states_mass_mₑ": 13, "effective_density_of_valence_states_at_300_K_per_cm3": 1.2e+21, "distance_to_the_next_valence_band_of_its_spin_eV": 0.0}, "structure": {"cell": {"a": 7.436, "b": 5.542, "c": 8.218, "beta": 107.2}, "sites": [["Ba", "2e", 0.2142, 0.25, 0.4021], ["V", "2e", 0.0715, 0.25, 0.8644], ["V", "2e", 0.5844, 0.25, 0.8175], ["V", "2e", 0.7055, 0.25, 0.2808], ["O", "2e", 0.1687, 0.25, 0.0697], ["O", "2e", 0.5668, 0.25, 0.0115], ["O", "2e", 0.819, 0.25, 0.813], ["O", "2e", 0.8271, 0.25, 0.4834], ["O", "4f", 0.1335, 0.5022, 0.7742], ["O", "4f", 0.4765, 0.003, 0.6995]], "relaxed_in": "r²SCAN+U (U = 1 eV on V)", "starting_structure": "a calculated one from the Materials Project"}, "ground_state": {"method": "r²SCAN+U", "program": "dft", "energy_above_hull_meV_per_atom": 0, "magnetic_order": "antiferromagnetic"}, "notes_on_the_results": {"notes": ["Holes: 3.38 mₑ along b, 67 along a and 8300 normal to the ab plane, with a harmonic mean of 9.64. Their density-of-states mass, with all bands and valleys, is 13.0 mₑ. Two bands of one spin meet at the edge.", "The gap of these bands, 1.73 eV, is well under HSE06's, 3.05, but HSE06 can overstate the gaps of such compounds, so either may be the nearer.", "The magnetic cell is twice as large as the crystal's primitive cell. That folds the bands, so the next band can be the same one, brought from another wavevector.", "A check of the slopes at some points suggests that the interpolation makes the electrons about 11% too heavy."], "on_the_method": {"known_error": "We have no test on magnets or on bands as narrow as its electrons' and holes', whose masses depend strongly on the functional and the U, and whose real carriers often hop as small polarons."}}, "run_times": {"this_property": ["r²SCAN+U single point with band energies, 8 runs (48 atoms, 60 k-points, spin-polarised): from 2.4 min (bands at 2 k-points) to 7.5 min (bands at 237 k-points) on 16 vCPUs, summing to 38 min.", "BoltzTraP2, band interpolation and Boltzmann transport (48 atoms, 22 bands, 319 irreducible k-points): 9 s on 4 vCPUs (AMD EPYC).", "Together these used 10 vCPU-hours."]}}